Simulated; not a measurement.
{"formula": "Cs2SeBr6", "space_group": "Fm-3m", "property": "refractive index and optical absorption", "method": {"name": "r²SCAN+rVV10 by independent particles, moved to HSE06's gap, without excitons, local fields, phonons or spin–orbit coupling", "program": "dft", "known_error": "In our tests on 54 crystals with direct gaps over 1.2 eV, it missed the refractive index measured below the gap by 3% on average, while Abbe numbers were about a quarter too high, and absorption near the edge was often only half the measured."}, "notes": ["The onsets share the error of HSE06's gap. In our tests on 150 semiconductors to which it gave 1 to 4 eV, HSE06 missed the measured gap by 0.3 eV on average, and was up to about 1 eV too narrow in ionic ones.", "The remaining notes are on the crystal's structure and ground state.", "The gap of a halide in r²SCAN+rVV10 is typically 25 to 35% too narrow, by our tests."], "caution": "Some of these results are doubtful; see the notes after them.", "values": {"refractive_index_at_long_wavelengths": 2.3, "electronic_permittivity": 5.3, "refractive_index_at_589_nm": 2.59, "abbe_number": null, "onset_of_direct_absorption_at_1_per_μm_eV": 2.76, "onset_above_band_gap_eV": 0.29, "onset_of_direct_absorption_at_10_per_μm_eV": 2.81, "direct_absorption_at_589_nm_per_μm": 0, "efficiency_of_an_ideal_solar_cell_0.5_μm_thick_by_direct_absorption_percent": 6.8}, "structure": {"cell": {"a": 10.679}, "sites": [["Cs", "8c", 0.25, 0.25, 0.25], ["Se", "4a", 0, 0, 0], ["Br", "24e", 0.2426, 0, 0]], "relaxed_in": "r²SCAN+rVV10", "starting_structure": "a calculated one, made by putting other elements into a structure from the Materials Project or the Crystallography Open Database and relaxing it with the learned potential PET-OMat"}, "ground_state": {"method": "r²SCAN+rVV10", "program": "dft", "energy_above_hull_meV_per_atom": 0, "magnetic_order": "none"}, "notes_on_the_results": {"notes": ["Every transition is moved up by 0.49 eV, which makes the least direct gap 2.76 eV, as in HSE06. The band gap in HSE06 is 2.47 eV, and without phonons nothing is absorbed between the two.", "The transition across r²SCAN+rVV10's least direct gap, at L, is allowed: its Kane energy 2|p|²/m is 3.77 eV, as a mean over polarisations. That is summed over the 4 transitions within about 0.03 eV of the lowest.", "Up to 10 eV, the mean ε₂, smoothed by 0.1 eV, has peaks of 7.4 at 3.2 eV, 9.7 at 4.1 eV and 5.1 at 8.4 eV.", "The index rises by 0.3744 from 656 to 486 nm, for an Abbe number of 4.2, which doesn't count, since with phonons the crystal would absorb some of that light across its indirect gap.", "Sunlight (AM1.5G) offers 6.6 mA/cm² above the band gap of 2.47 eV, of which a film 500 nm thick on a mirror, with no reflection at its front, absorbs 3.4 by direct transitions. With only the radiative loss of a perfect absorber with that gap, a film's efficiency would be 6.8%.", "Spin–orbit coupling, which is left out, narrows the least direct gap by 0.13 eV, and may move the onsets by as much."]}, "run_times": {"this_property": ["HSE06 single point with band energies (9 atoms, 3×3×3 k-mesh, bands at 3 k-points): 11 s on 16 vCPUs (Intel Xeon).", "r²SCAN+rVV10 single point with independent-particle optics (9 atoms, 4×4×4 k-mesh, 91 bands, k·p interpolation between the k-points): 24 s on 4 vCPUs (Intel Xeon).", "r²SCAN+rVV10 single point with independent-particle optics (9 atoms, 4×4×4 k-mesh, 1 k-point for the optics, 19 empty bands): 16 s on 4 vCPUs (Intel Xeon).", "Together these used 5.6 vCPU-minutes."]}}